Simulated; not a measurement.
{"material": "amorphous Ge₂₉As₁₄Sb₆Te₅₁", "family": "selector and phase-change alloys", "design": {"base": "Te", "second": "Sb", "second_percent": 6, "third": "Ge", "third_percent": 29, "fourth": "As", "fourth_percent": 14}, "nominal_atomic_percent": {"As": 14.0, "Ge": 29.0, "Sb": 6.0, "Te": 51.0}, "method": "One cell of this glass, which learned potentials quenched from the melt and DFT then relaxed. One cell's values scatter about the glass's. The melts were cooled under a load, which was chosen to bring six trial glasses near their measured densities. So fast a quench leaves more disorder than a real glass has, and the composition may really crystallise or unmix. VASP then calculated the cells in r²SCAN+rVV10 at one k-point, without spin. A cell counts as relaxed if no force is over 0.15 eV/Å. A learned potential proposes how the ions follow a strain or a field, and directions in which it slides are pinned. That can leave one cell's modulus a fifth too high. The moduli are Voigt's averages, an upper bound. Neighbours are counted within 0.4 Å of the sum of their covalent radii but not across four-membered rings, and their means are over the atoms. The mean bond length averages each kind of bond's median. The formation energy is from the elements' crystals and molecules, whose runs had their own cutoff and k-meshes, with no correction. The electrons' responses are plain r²SCAN's. The spectrum is of independent electrons on a finer mesh, with the empty bands raised by HSE06's shift. Tauc's line is fitted where α is 100,000 to 400,000 per cm. The index is at 1550 nm, from that spectrum alone. The index leaves out the defects' absorption, below the Tauc gap or under 0.25 eV in r²SCAN. A nearly gapless cell's index can be a fifth from the others'.", "check_against_measurements": {"summary": "Against measurements on chalcogenide films and glasses, this method's mean error, and its root-mean-square error in a change, were: density 3% low and 4% (32 cases, and 1 with no value); Young's modulus 14% low and 20% (32 cases); index 7% high and 11% (18 cases); dielectric constant κ 4% high and 24% (8 cases, and 2 with no value); Tauc gap 22% low and 29% (27 cases). Over amorphous materials of all sorts, they were 1% high and 2% for 50 bond lengths, and 1% high and 13% for 53 coordination numbers. Between like materials the Tauc gap did no better than predicting no change. There were too few cases to judge dielectric constant κ. No formation energy or thermal conductivity was compared.", "properties": {"density": {"bar": "met", "least_change_taken_as_resolved": "10%"}, "Young's modulus": {"bar": "missed, with an error in a change of 20%, against a bar of 13% and 44% for predicting no change", "least_change_taken_as_resolved": "22%"}, "refractive index": {"bar": "missed, with an error in a change of 11%, against a bar of 3.5% and 22% for predicting no change", "least_change_taken_as_resolved": "13%"}, "mean bond length": {"bar": "missed, with an error in a change of 2.7% among films, against a bar of 2% and 22% for predicting no change", "least_change_taken_as_resolved": "4%"}, "mean coordination number": {"bar": "missed, with an error in a change of 13% (15% among films), against a bar of 10% and 69% for predicting no change", "least_change_taken_as_resolved": "17%"}}, "failed": {"Tauc gap, between like materials": "an error in a change of 29%, against a bar of 9% and 24% for predicting no change"}}, "atoms_in_the_cell": {"As": 14, "Ge": 29, "Sb": 6, "Te": 51}, "density_g_per_cm3": 5.39, "youngs_modulus_gpa": 25.773, "mean_coordination": 2.86, "mean_bond_length_angstrom": 2.652, "formation_energy_ev_per_atom": 0.06, "refractive_index": 4.404, "tauc_gap_ev": 0.506, "bulk_modulus_gpa": 18.578, "shear_modulus_gpa": 10.156, "hse06_gap_between_levels_at_gamma_ev": 0.566, "failures": ["It gave no response to a field. The electrons didn't reach self-consistency."], "structure_from_the_learned_potential": {"cubic_cell_side_angstrom": 14.667, "positions_angstrom": {"As": [[5.304, 3.294, 13.652], [7.31, 6.703, 0.892], [2.256, 11.265, 5.093], [2.271, 0.366, 8.266], [4.931, 2.543, 2.389], [8.905, 6.046, 10.23], [5.594, 5.863, 2.53], [7.04, 13.513, 7.925], [2.696, 14.185, 4.108], [0.985, 13.616, 10.989], [8.274, 6.488, 4.937], [2.611, 2.661, 1.49], [11.712, 13.959, 11.203], [13.764, 0.472, 10.51]], "Ge": [[1.742, 2.578, 7.437], [8.356, 10.186, 14.536], [12.934, 5.738, 13.17], [8.083, 11.302, 8.237], [11.345, 7.432, 14.354], [9.378, 14.313, 8.097], [1.69, 1.72, 3.596], [6.325, 1.612, 0.463], [7.06, 5.469, 11.728], [8.847, 0.908, 14.299], [3.691, 14.48, 6.403], [4.433, 1.465, 9.309], [8.846, 8.159, 6.608], [12.651, 9.433, 0.373], [2.684, 11.127, 9.225], [12.178, 6.059, 9.421], [5.486, 7.736, 14.261], [13.748, 13.447, 4.003], [7.731, 7.62, 8.776], [7.264, 4.793, 14.072], [2.493, 0.753, 14.564], [0.464, 12.314, 13.092], [11.101, 12.76, 0.073], [4.729, 0.149, 2.863], [2.264, 8.953, 2.483], [11.593, 11.014, 2.191], [12.439, 10.994, 6.301], [8.573, 0.922, 3.863], [0.291, 8.133, 10.478]], "Sb": [[0.428, 3.91, 10.45], [8.684, 3.898, 8.599], [6.9, 4.67, 6.383], [12.947, 0.18, 7.945], [1.048, 9.132, 6.354], [10.943, 3.805, 2.028]], "Te": [[3.028, 8.709, 8.383], [0.285, 8.279, 0.235], [4.986, 7.071, 11.772], [4.206, 10.565, 3.496], [12.717, 11.14, 12.962], [1.943, 7.192, 4.523], [0.285, 11.201, 2.884], [11.406, 8.435, 6.516], [7.752, 10.374, 5.84], [13.129, 9.333, 4.005], [4.17, 11.947, 7.129], [3.036, 4.151, 9.061], [5.549, 6.426, 8.106], [4.73, 14.02, 0.272], [0.559, 13.82, 0.59], [13.522, 3.873, 0.308], [2.538, 3.57, 5.188], [6.088, 13.9, 10.274], [2.137, 10.292, 13.091], [9.574, 3.588, 14.051], [0.141, 13.275, 6.424], [13.801, 2.843, 7.525], [5.633, 1.497, 6.767], [12.193, 8.318, 10.675], [5.74, 10.282, 14.583], [2.343, 1.517, 12.129], [0.142, 11.405, 9.59], [6.815, 13.636, 3.851], [9.116, 10.068, 2.335], [10.097, 1.13, 10.14], [10.866, 5.09, 7.341], [7.112, 9.761, 10.082], [0.829, 6.062, 12.404], [3.986, 11.702, 11.42], [14.651, 6.107, 8.523], [10.669, 12.02, 8.478], [13.243, 4.35, 4.275], [8.833, 12.459, 13.363], [14.61, 5.699, 2.293], [9.193, 8.198, 13.014], [13.716, 1.512, 3.57], [11.232, 12.678, 4.514], [11.871, 0.435, 13.558], [9.916, 1.29, 6.125], [10.635, 6.615, 2.104], [3.514, 6.823, 1.116], [12.033, 4.142, 11.234], [6.091, 7.794, 4.255], [8.163, 3.422, 3.385], [10.255, 0.344, 1.903], [6.415, 2.953, 11.284]]}}, "structure_relaxed_by_dft": {"cubic_cell_side_angstrom": 14.739, "positions_angstrom": {"As": [[5.348, 3.595, 13.82], [7.363, 6.922, 0.986], [2.203, 11.218, 5.03], [2.386, 0.183, 8.098], [4.734, 2.652, 2.428], [9.056, 6.332, 10.418], [5.66, 5.917, 2.555], [6.985, 13.673, 7.877], [2.573, 14.197, 3.934], [0.768, 13.4, 10.88], [8.339, 6.469, 5.109], [2.445, 2.706, 1.501], [11.416, 13.878, 11.232], [13.581, 0.169, 10.53]], "Ge": [[1.712, 2.427, 7.414], [8.356, 10.394, 14.653], [13.315, 6.07, 13.217], [8.016, 11.467, 8.387], [11.292, 7.462, 14.481], [9.328, 14.522, 8.081], [1.57, 1.71, 3.603], [6.313, 1.842, 0.569], [7.154, 5.701, 11.842], [8.979, 1.118, 14.335], [3.736, 14.377, 6.144], [4.461, 1.368, 8.767], [8.888, 8.249, 6.743], [12.68, 9.453, 0.372], [2.741, 11.103, 9.176], [12.718, 5.76, 9.542], [5.531, 7.909, 14.363], [13.758, 13.543, 4.015], [7.723, 7.722, 8.889], [7.358, 5.04, 14.19], [2.367, 0.746, 14.687], [0.36, 12.248, 13.075], [11.117, 12.901, 0.098], [4.654, 0.228, 2.797], [2.178, 8.95, 2.33], [11.737, 11.083, 2.305], [12.524, 11.11, 6.367], [8.538, 1.096, 3.829], [0.869, 7.558, 10.624]], "Sb": [[0.624, 3.211, 10.896], [8.977, 4.104, 8.953], [7.179, 4.583, 6.705], [12.967, 0.034, 7.914], [1.115, 9.029, 6.322], [10.928, 4.068, 2.077]], "Te": [[3.2, 8.68, 8.344], [0.119, 8.167, 14.6], [5.065, 7.3, 11.854], [4.111, 10.597, 3.332], [12.668, 11.185, 13.008], [2.004, 7.193, 4.412], [0.189, 11.206, 2.837], [11.435, 8.649, 6.989], [7.791, 10.472, 5.969], [13.209, 9.401, 4.176], [4.209, 11.853, 6.969], [3.21, 3.705, 9.248], [5.632, 6.253, 8.297], [4.703, 14.262, 0.178], [0.428, 13.819, 0.474], [13.409, 3.993, 0.383], [2.428, 3.566, 5.212], [6.064, 14.466, 10.163], [2.175, 10.302, 13.032], [9.694, 3.86, 14.102], [0.151, 13.294, 6.418], [13.877, 2.697, 7.619], [5.608, 1.518, 6.397], [12.831, 7.99, 10.875], [5.737, 10.466, 14.706], [2.522, 1.279, 12.17], [0.156, 11.204, 9.546], [6.784, 13.831, 3.816], [9.141, 10.394, 2.378], [9.997, 1.14, 10.25], [11.117, 5.19, 7.527], [6.936, 9.887, 10.128], [1.3, 5.436, 12.504], [3.846, 11.915, 11.426], [0.366, 5.897, 8.467], [10.601, 12.22, 8.569], [13.303, 4.43, 4.386], [8.803, 12.684, 13.469], [14.675, 5.631, 2.332], [9.241, 8.467, 13.108], [13.683, 1.537, 3.643], [11.248, 12.758, 4.6], [11.771, 0.465, 13.538], [9.929, 1.447, 6.097], [10.555, 6.875, 2.226], [3.59, 6.86, 1.099], [12.401, 3.991, 11.46], [6.154, 7.762, 4.428], [7.966, 3.561, 3.308], [10.259, 0.512, 1.932], [6.408, 3.215, 11.423]]}}, "run_times": ["melt and quench on a learned NEP in LAMMPS, and an anneal on PET-MAD-S 1.6, 6 runs (100 atoms): 1,008 to 1,131 s each on 4 vCPUs (AMD EPYC).", "r²SCAN+rVV10 relaxation in VASP, 6 runs (100 atoms): 521 to 1,408 s each on 16 vCPUs (AMD EPYC, Intel Xeon).", "r²SCAN response to a field in VASP, with no result, 3 runs: 129 to 7,365 s each on 16 vCPUs (AMD EPYC, Intel Xeon).", "r²SCAN+rVV10 elastic constants in VASP, 6 runs (100 atoms): 870 to 2,460 s each on 16 vCPUs (AMD EPYC, Intel Xeon).", "HSE06 levels in VASP, 4 runs (100 atoms): 146 to 341 s each on 16 vCPUs (AMD EPYC, Intel Xeon).", "r²SCAN optical spectrum in VASP, 4 runs (100 atoms): 523 to 706 s each on 16 vCPUs (AMD EPYC, Intel Xeon).", "r²SCAN response to a field in VASP (100 atoms): 1,936 s on 16 vCPUs (Intel Xeon).", "r²SCAN+rVV10 force constants in VASP (100 atoms): 522 s on 16 vCPUs (Intel Xeon)."]}